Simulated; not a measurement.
{"formula": "Mg2SiO4", "space_group": "Pnma", "property": "the elastic constants, and the bulk, shear and Young's moduli", "method": {"name": "small strains, starting from the crystal as relaxed in rev-vdW-DF2", "program": "VASP 6.6.1", "run_in": "rev-vdW-DF2", "as_run": ["VASP strained the relaxed crystal, in rev-vdW-DF2."], "in_general": "The cell is strained slightly along each independent direction, its atoms are relaxed, and the elastic constants are read from the stresses, in the ground state's own method and magnetic order. The moduli are Hill's means for a dense polycrystal at 0 K. They say how a perfect crystal gives at first, and nothing of when it yields or breaks. Our DFT code, VASP or ABINIT gives the forces and stresses, and our own scripts fit the constants to them. Outside our DFT code they also relax the atoms, and they correct VASP's stress for its cutoff."}, "notes": ["VASP strained the relaxed crystal, in rev-vdW-DF2."], "values": {"bulk_modulus_in_GPa": 123, "shear_modulus_in_GPa": 78, "Young's_modulus_in_GPa": 194}, "structure": {"cell": {"a": 10.239, "b": 6.006, "c": 4.783}, "sites": [["Mg", "4a", 0, 0, 0], ["Mg", "4c", 0.223, 0.25, 0.4912], ["Si", "4c", 0.4061, 0.25, 0.9266], ["O", "4c", 0.0538, 0.25, 0.7224], ["O", "4c", 0.4084, 0.25, 0.2671], ["O", "8d", 0.1632, 0.5322, 0.276]], "relaxed_in": "rev-vdW-DF2", "starting_structure": "a measured one from the Crystallography Open Database"}, "notes_on_the_results": {"notes": ["Elastic constants in GPa (atoms relaxed under strains of about 1%, x along a and y in the plane of a and b): C₁₁ = 193, C₁₂ = 69.0, C₁₃ = 64.5, C₂₂ = 225, C₂₃ = 66.0, C₃₃ = 312, C₄₄ = 77.6, C₅₅ = 78.4, C₆₆ = 65.0.", "A polycrystal, by Hill's mean: bulk modulus 123 GPa, shear modulus 78.1 GPa, Young's modulus 194 GPa, Poisson's ratio 0.24."]}, "run_times": {"this_calculation": ["The learned potential PET-OMat, finite-difference Hessian to precondition DFT's relaxation, 7 runs (28 atoms): 11 to 14 s each on 4 vCPUs (AMD EPYC), summing to 91 s.", "VASP, rev-vdW-DF2 relaxation in a fixed cell for the elastic constants, 7 runs (28 atoms, 64 k-points): from 2.2 min (2 steps) to 8.6 min (3 steps) on 32 vCPUs (AMD EPYC), summing to 37 min.", "Together these used 20 vCPU-hours."]}}